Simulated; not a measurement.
{"formula": "ZrVSi2O7", "space_group": "C2", "property": "magnetic ground state among collinear orders", "method": {"name": "r²SCAN+U (U = 1 eV on V)", "program": "dft", "known_error": "On oxides and halides with a U in our tests, it told rightly whether a magnet has a net moment or is an antiferromagnet in 158 of 184, missed measured ordered moments by 0.3 μB on average, and gave an order to 10 of 11 that really have none. Its competing phases and elements may have used one too. Put on one zero, their energies agreed within 0.13 meV per atom in nine of ten, but about one magnetic run in fifty ended in another state."}, "notes": ["The moments are spins alone, and a site's is that within a sphere whose radius is about 0.4 of its atom's shortest bond.", "In our tests on oxides, the gap in r²SCAN with a U missed measured ones by 0.5 eV on average, and was about as often too wide as too narrow."], "caution": "Some of these results are doubtful; see the notes after them.", "structure": {"cell": {"a": 6.561, "b": 8.528, "c": 4.719, "beta": 102.06}, "sites": [["Zr", "2a", 0, 0, 0], ["V", "2a", 0, 0.3752, 0], ["Si", "4c", 0.222, 0.6867, 0.4086], ["O", "2b", 0, 0.6827, 0.5], ["O", "4c", 0.112, 0.1853, 0.2823], ["O", "4c", 0.227, 0.8448, 0.2134], ["O", "4c", 0.2462, 0.5317, 0.2172]], "relaxed_in": "r²SCAN+U (U = 1 eV on V)", "starting_structure": "a calculated one from the Open Quantum Materials Database"}, "values": {"magnetic_order": "antiferromagnetic", "kind_of_order_is_decided_in_this_method": true, "net_moment_μB_per_formula_unit": 0.0, "site_moments_μB": {"V": [2.27, -2.27]}, "list_of_orders": [{"order": "the ground state's order (spins opposed in all of the V–V pairs at 4.72 Å and all at 5.38 Å)", "energy_meV_per_magnetic_atom": -1.0}, {"order": "spins opposed in all of the V–V pairs at 4.72 Å and half at 5.38 Å", "energy_meV_per_magnetic_atom": -0.8}, {"order": "spins opposed in all of the V–V pairs at 4.72 Å and none at 5.38 Å", "energy_meV_per_magnetic_atom": -0.3}, {"order": "spins opposed in none of the V–V pairs at 4.72 Å and half at 5.38 Å", "energy_meV_per_magnetic_atom": -0.2}, {"order": "parallel spins", "energy_meV_per_magnetic_atom": 0}]}, "ground_state": {"method": "r²SCAN+U", "program": "dft", "energy_above_hull_meV_per_atom": 53}, "notes_on_the_results": {"notes": ["By their coarse meshes of k-points, the list's energies can be several meV off.", "Spins are opposed in all of the V–V pairs at 4.72 Å and in all at 5.38 Å.", "This is the lowest state found from seven collinear starts. The list's distances and energies, per V, are from rougher runs with fewer k-points, on the structure relaxed from parallel spins. With the full k-points, and relaxed only where that promised a gain, this state lies 1.0 meV per V below parallel spins. Relaxing this order promised next to no gain, so its structure is the one to which the parallel start relaxed. The list leaves out further states, from −0.1 up."]}}